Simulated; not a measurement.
{"formula": "CaTi2O5", "space_group": "Pbam", "property": "point defect", "of": {"defect": "Ca vacancy"}, "method": {"name": "r²SCAN supercell at one k-point, searched from several starting structures in PBEsol, corrected for its size, and set against HSE06's band edges", "program": "VASP 6.6.1, with our DFT code for the band edges and the permittivity, and pydefect 0.10.1 for the correction"}, "notes": ["Charges from +4 to −2 were calculated, in a supercell of 64 atoms whose images lie 9.6 Å apart. There, at one mean-value k-point, away from Γ, VASP relaxed 54 defect structures with PBEsol, and then, with r²SCAN, the best at each charge that the defect held. A relaxation stops, often at its first step in the second functional, once it is predicted to gain under 4 meV more in the first or 8 meV in the second, and that gain is counted. One that runs out of steps may have up to 50 meV left. The size correction (after Kumagai and Oba) uses a static permittivity of 15 to 44 by axis.", "At a charge of 0 or above, the vacancy's holes can bond the anions around it in many ways. So further starting structures brought those anions together, or moved one towards the empty site. The most promising new structures, if any, were also relaxed in r²SCAN, and count where it finds them clearly lower. A still lower one isn't ruled out.", "The remaining notes are on the crystal's structure and ground state.", "In a wide-gap oxide of Ti, V, Nb, Ta, Mo or W, the gap in r²SCAN is typically 0 to 15% below the measured edge of absorption, by our tests."], "caution": "Some of these results are doubtful; see the notes after them.", "values": {"host_band_gap_eV": 4.29, "stable_charges": [4, 2, 0, -2], "further_charges_may_be_stable": true, "transition_levels": [{"charges": "+4/+2", "above_valence_band_eV": 0.81, "below_conduction_band_eV": 3.48}, {"charges": "+2/0", "above_valence_band_eV": 1.35, "below_conduction_band_eV": 2.94}, {"charges": "0/-2", "above_valence_band_eV": 1.39, "below_conduction_band_eV": 2.9}], "formation_energy_with_fermi_level_at_valence_band_top_eV": {"+4": -0.59, "+2": 1.03, "+1": 2.47, "0": 3.74, "-2": 6.52}, "formation_energy_with_fermi_level_in_mid_gap_eV": 2.23, "growth_for_these_energies": {"favours_the_defect": "most", "chemical_potentials_from_elements_at_0_K_eV": {"Ca": -6.21}, "in_equilibrium_with": ["O₂ gas at 1000 K and 1 bar", "solid TiO₂ from the Materials Project"]}, "opposite_growth": {"chemical_potentials_from_elements_at_0_K_eV": {"Ca": -2.98}, "in_equilibrium_with": ["solid CaTiO₃ from the Materials Project", "solid Ti₄O₇ from the Materials Project"], "adds_to_formation_energy_eV": 3.23}, "unpaired_electrons": {"+4": 0, "+2": 2, "0": 0, "-2": 0}}, "structure": {"cell": {"a": 7.559, "b": 8.531, "c": 5.854}, "sites": [["Ca", "4g", 0.1362, 0.3353, 0], ["Ti", "4e", 0, 0, 0.2407], ["Ti", "4h", 0.1152, 0.6424, 0.5], ["O", "4f", 0, 0.5, 0.2871], ["O", "4g", 0.1566, 0.0564, 0], ["O", "4h", 0.1585, 0.0742, 0.5], ["O", "8i", 0.1046, 0.7946, 0.2606]], "relaxed_in": "r²SCAN", "starting_structure": "a guess, made by putting other elements into another crystal's structure, and relaxing or resizing it with learned potentials"}, "ground_state": {"method": "r²SCAN", "program": "our DFT code", "energy_above_hull_meV_per_atom": 0, "magnetic_order": "none"}, "notes_on_the_results": {"notes": ["Aligned by the mean electrostatic potential, HSE06's valence-band top lies 0.66 eV below r²SCAN's, and its conduction-band bottom 0.56 eV above r²SCAN's, whose gap is 3.07 eV with the supercell's settings. Unless it is said below, a deep level stays put while those edges move, so its depth changes by that edge's shift.", "The level (+4/+2) is where those two charges cross, but the charge +3 may be stable between them, since its electron might trap itself in so polar a crystal, and no distortion that would trap it was calculated. The charge of +2 may not be stable at all, since the state at a charge of +3 may lie lower. The level (+2/0) takes more than one electron at once, but there the charge +1 lies 0.08 eV higher, so near that a negative U isn't shown. The level (0/−2) takes more than one electron at once (negative U), and there the charge −1 lies 0.16 eV higher with its hole self-trapped (and its self-interaction taken out).", "At a charge of −2, its 8 nearest O (at first 2.38 to 2.62 Å away) move by up to 0.2 Å outwards. At a charge of 0, one O atom nearby moves 1.2 Å, and then has 1 O at 1.50 Å. At a charge of +2, with two unpaired electrons and 91% of the atoms' spin on two O, one O atom nearby moves 2.0 Å, into the empty site, and then has 1 O at 1.23 Å. At a charge of +4, one O atom nearby moves 2.0 Å towards the site, and then has 2 O at 1.47 Å, while one other O atom moves 1.1 Å, and 5 atoms have between them formed 3 O–O bonds of 1.47 to 1.49 Å.", "At a charge of +2 the defect can capture an electron from the conduction-band bottom, which frees 2.85 eV. Its luminescence isn't settled, since the defect has no clear centre, which the size correction needs for a change of charge with the atoms held, so these numbers are only for information. The energy that the atoms then give to phonons is uncertain, since before they move the captured carrier may lie partly in a band, so it isn't given, and nor is what follows from it. Any error in HSE06's gap passes into these energies. This capture is at the level (+2/+1), 1.44 eV above the valence-band top and 2.85 eV below the conduction-band bottom. That isn't among the levels above, since the state at a charge of +1 misses being stable by 0.08 eV where it comes nearest. In that state, with one unpaired electron and 87% of the atoms' spin on two O, one O atom nearby moves 1.4 Å, and then has 1 O at 1.33 Å, while one other O atom moves 0.8 Å. The electron is taken from its band's edge, though by this method it first traps itself in this crystal, by 0.43 eV, which would lower the zero-phonon line by as much.", "Where this defect's charge is +4, +2 or +1, an atom has left its site, or a carrier lies some way off, so the defect has no clear centre. The size correction's point charge is then put at whichever of several places, among the defect's parts, makes the correction largest. One point charge describes so extended a defect only roughly, so those energies and their levels are less sure.", "A state at a charge of +3 isn't counted, since this method can't put a further, loosely held hole on the same footing as the trapped first one.", "With the Fermi level at the valence-band top, Ti on Ca's site and a distant vacancy of Ti together cost 1.9 eV less, so there this vacancy may turn into such a pair.", "With the Fermi level at the valence-band top, the formation energy is 5.29 eV at a charge of −1. By these runs that charge is never stable.", "O₂ is taken as no richer than at 1000 K and 1 bar, and all else is at 0 K. With the Fermi level near enough to the valence-band top, or less than 1.03 eV below the conduction-band bottom, its energy is below zero, so it would form until it had pushed the Fermi level back.", "By this method, the last hole at a charge of +4 is bound hardly more deeply, if at all, than one that traps itself in the perfect crystal, which gains 0.72 eV with its self-interaction avoided. So it may belong or pass to the host, and that charge may not be stable. Each charge's spin was chosen at a k-point that splits degenerate levels, and in PBEsol unless another came close there, so a higher one may be the true one. Only the nearest neighbours are listed, so longer bonds may be left out. In such a compound of Ti, HSE06's gap may be too wide as well as too narrow, and the levels' depths err with it. The edges' error also passes into the formation energies of charged states, and of those with a shallow or localised carrier.", "Separate calculations, on this crystal or similar ones, suggest that, at a charge of +3, the vacancy may have a lower structure than this search found, in which an atom of another element has left its own site for the empty one. So the values that this is estimated to change most aren't given, and others may be off by some tenths of an eV. The other values and notes are for the structures that were found, which may persist behind a barrier that wasn't calculated."], "on_the_method": {"known_error": "This sort of defect wasn't checked systematically, but donors' levels deeper than 0.1 eV were 0.4 eV from measured ones on average, and anion vacancies' 0.6 eV; formation energies were 0.5 eV off for Schottky and Frenkel pairs, nearly all in halides, and a like calculation of neutral oxygen vacancies was 0.8 eV off."}}, "run_times": {"this_property": ["Our DFT code, r²SCAN single point (32 atoms, 24 k-points): 18 s on 4 vCPUs (AMD EPYC).", "Our DFT code, HSE06 single point with band energies (32 atoms, 16 k-points, bands at 4 k-points): 3.1 min on 16 vCPUs (AMD EPYC).", "Our DFT code, r²SCAN single point with band energies (32 atoms, 54 k-points, bands at 4 k-points): 24 s on 4 vCPUs (AMD EPYC).", "Our DFT code, r²SCAN DFPT Γ-point phonons, permittivity and Born charges with their ground state (32 atoms, 24 k-points, further k-points of its own for the field's response): 92 s on 16 vCPUs (AMD EPYC).", "pydefect, finite-size charge corrections, 56 runs: 2 to 4 s each on 4 vCPUs, summing to 2.2 min.", "Its runs, timed or not, include those on the perfect crystal, and any on an element, but not those behind its hull of competing phases."]}}